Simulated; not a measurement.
{"material": "amorphous Hf₂Y₂O₇ on GaN", "family": "amorphous insulators on GaN and silicon carbide", "design": {"channel": "GaN", "host": "Y", "guest": "Hf", "share": 0.5, "nitrogen": 0}, "what": "one periodic stack of amorphous Hf₂Y₂O₇ and GaN(0001), with two interfaces", "formula": "Ga120Hf18Y18H18N120O72", "method": "Quenched from the melt with the learned potential PET-MAD, and partly relaxed in r²SCAN with the channel's inner planes held. The barriers use this stack's line-up, HSE06 edges for the channel, and dielectric-dependent PBE0 edges for the vibrating glass. The channel is two mirrored halves, whose backs are capped with hydrogen and face each other across a gap.", "check_against_measurements": {"summary": "Barriers for holes were compared with 18 photoemission values from three groups, mostly of simple oxides on GaN. A change of insulator within one group's values was 0.63 eV off, against 1.03 eV for predicting no change, but among the metal oxides alone it was hardly better than predicting no change. Barriers for electrons failed the same check (1.6 eV off, no better than no change), and oxynitrides, the interface's own dipole and the other properties are unchecked.", "properties": {"barrier for holes": {"bar": "missed, with an error in a change of 0.63 eV, where 0.5 was allowed and predicting no change gives 1.03", "least_change_taken_as_resolved": "0.65 eV"}}, "failed": {"barrier for electrons": "an error in a change of 1.63 eV, against a bar of 0.50 and 1.60 for predicting no change"}}, "known_limit": "Against 12 measured cases on GaN and SiC, ten of this method's conduction edges were within about 0.8 eV, as often high as low. MgO's was about 3 eV too low, and that of an oxide of Al and Ti 1.5 eV too high. So a change in the barrier for electrons between insulators was no better than predicting none.", "caveats": ["By our own rule, a cell is partly crystallised if its cations' strongest Bragg peak is over half a perfect crystal's. Glassy ones have 0.15 to 0.4 of it, and some lie between.", "The hybrid's gaps of these glasses can miss those of real films by about 2 eV either way. Silica's is 9.9 eV against a measured 8.9 (Afanas'ev and Stesmans, 2000), and MgO's barriers on GaN are 2.3 eV for holes and 0.1 for electrons, against a measured 1.2 and 2.8 (Supardan and colleagues, 2019)."], "against_photoemission": "This very pair wasn't compared. In the check's HfO₂ on GaN, the barrier for holes is 0.31 eV above the median of 2 series of measurements (whose values span 1.3 eV). This design may miss by another amount.", "quench_ps": 13.8, "partly_crystallised": false, "strongest_bragg_peak_of_the_cations": 0.305, "barriers_ev": {"electrons": 1.438, "holes": 1.592}, "r2scan_gap_at_one_k_point_ev": 2.359, "largest_force_left_ev_angstrom": 0.091, "structure_from_learned_potential": {"lattice_angstrom": [[9.567, 5.524, 0.0], [-9.567, 5.524, 0.0], [0.0, 0.0, 45.037]], "sites_fractional": [["Ga", 0.9985, 0.4949, 0.6221], ["Ga", 0.1654, 0.8337, 0.6229], ["Ga", 0.0036, 0.0027, 0.6218], ["Ga", 0.1691, 0.3342, 0.6222], ["Ga", 0.3302, 0.668, 0.6253], ["Ga", 0.3337, 0.1681, 0.6232], ["Ga", 0.5015, 0.4992, 0.6245], ["Ga", 0.6695, 0.837, 0.623], ["Ga", 0.5032, 0.0039, 0.6229], ["Ga", 0.6683, 0.3346, 0.623], ["Ga", 0.8364, 0.6687, 0.6234], ["Ga", 0.8356, 0.1661, 0.6194], ["N", 0.1652, 0.6656, 0.6092], ["N", 0.3346, 0.0007, 0.6092], ["N", 0.1693, 0.1687, 0.6081], ["N", 0.3367, 0.504, 0.6101], ["N", 0.4996, 0.8337, 0.61], ["N", 0.5004, 0.3343, 0.6089], ["N", 0.6669, 0.6675, 0.6098], ["N", 0.8343, 0.9985, 0.6074], ["N", 0.6683, 0.1689, 0.6081], ["N", 0.8356, 0.502, 0.6088], ["N", 0.0007, 0.8334, 0.6082], ["N", 0.0028, 0.3328, 0.6073], ["Ga", 0.1669, 0.6666, 0.5657], ["Ga", 0.3334, 0.0002, 0.5656], ["Ga", 0.1671, 0.1669, 0.5651], ["Ga", 0.3343, 0.5011, 0.5661], ["Ga", 0.4997, 0.833, 0.566], ["Ga", 0.4999, 0.3336, 0.5656], ["Ga", 0.6665, 0.6665, 0.5659], ["Ga", 0.8334, 0.9991, 0.5646], ["Ga", 0.6664, 0.1671, 0.565], ["Ga", 0.8338, 0.5006, 0.5655], ["Ga", 1.0, 0.8329, 0.5652], ["Ga", 0.0009, 0.3337, 0.5645], ["N", 0.0, 0.5, 0.5511], ["N", 0.1667, 0.8333, 0.5511], ["N", 0.0, 0.0, 0.5511], ["N", 0.1667, 0.3333, 0.5511], ["N", 0.3333, 0.6667, 0.5511], ["N", 0.3333, 0.1667, 0.5511], ["N", 0.5, 0.5, 0.5511], ["N", 0.6667, 0.8333, 0.5511], ["N", 0.5, 0.0, 0.5511], ["N", 0.6667, 0.3333, 0.5511], ["N", 0.8333, 0.6667, 0.5511], ["N", 0.8333, 0.1667, 0.5511], ["Ga", 0.0, 0.5, 0.5077], ["Ga", 0.1667, 0.8333, 0.5077], ["Ga", 0.0, 0.0, 0.5077], ["Ga", 0.1667, 0.3333, 0.5077], ["Ga", 0.3333, 0.6667, 0.5077], ["Ga", 0.3333, 0.1667, 0.5077], ["Ga", 0.5, 0.5, 0.5077], ["Ga", 0.6667, 0.8333, 0.5077], ["Ga", 0.5, 0.0, 0.5077], ["Ga", 0.6667, 0.3333, 0.5077], ["Ga", 0.8333, 0.6667, 0.5077], ["Ga", 0.8333, 0.1667, 0.5077], ["N", 0.1667, 0.6667, 0.4934], ["N", 0.3333, 1.0, 0.4934], ["N", 0.1667, 0.1667, 0.4934], ["N", 0.3333, 0.5, 0.4934], ["N", 0.5, 0.8333, 0.4934], ["N", 0.5, 0.3333, 0.4934], ["N", 0.6667, 0.6667, 0.4934], ["N", 0.8333, 1.0, 0.4934], ["N", 0.6667, 0.1667, 0.4934], ["N", 0.8333, 0.5, 0.4934], ["N", 0.0, 0.8333, 0.4934], ["N", 1.0, 0.3333, 0.4934], ["Ga", 0.1667, 0.6667, 0.45], ["Ga", 0.3333, 1.0, 0.45], ["Ga", 0.1667, 0.1667, 0.45], ["Ga", 0.3333, 0.5, 0.45], ["Ga", 0.5, 0.8333, 0.45], ["Ga", 0.5, 0.3333, 0.45], ["Ga", 0.6667, 0.6667, 0.45], ["Ga", 0.8333, 1.0, 0.45], ["Ga", 0.6667, 0.1667, 0.45], ["Ga", 0.8333, 0.5, 0.45], ["Ga", 0.0, 0.8333, 0.45], ["Ga", 1.0, 0.3333, 0.45], ["N", 0.0, 0.5, 0.4358], ["N", 0.1667, 0.8333, 0.4358], ["N", 0.0, 0.0, 0.4358], ["N", 0.1667, 0.3333, 0.4358], ["N", 0.3333, 0.6667, 0.4358], ["N", 0.3333, 0.1667, 0.4358], ["N", 0.5, 0.5, 0.4358], ["N", 0.6667, 0.8333, 0.4358], ["N", 0.5, 0.0, 0.4358], ["N", 0.6667, 0.3333, 0.4358], ["N", 0.8333, 0.6667, 0.4358], ["N", 0.8333, 0.1667, 0.4358], ["Ga", 0.0, 0.5, 0.3923], ["Ga", 0.1667, 0.8333, 0.3923], ["Ga", 0.0, 0.0, 0.3923], ["Ga", 0.1667, 0.3333, 0.3923], ["Ga", 0.3333, 0.6667, 0.3923], ["Ga", 0.3333, 0.1667, 0.3923], ["Ga", 0.5, 0.5, 0.3923], ["Ga", 0.6667, 0.8333, 0.3923], ["Ga", 0.5, 0.0, 0.3923], ["Ga", 0.6667, 0.3333, 0.3923], ["Ga", 0.8333, 0.6667, 0.3923], ["Ga", 0.8333, 0.1667, 0.3923], ["N", 0.1667, 0.6667, 0.3781], ["N", 0.3333, 1.0, 0.3781], ["N", 0.1667, 0.1667, 0.3781], ["N", 0.3333, 0.5, 0.3781], ["N", 0.5, 0.8333, 0.3781], ["N", 0.5, 0.3333, 0.3781], ["N", 0.6667, 0.6667, 0.3781], ["N", 0.8333, 1.0, 0.3781], ["N", 0.6667, 0.1667, 0.3781], ["N", 0.8333, 0.5, 0.3781], ["N", 0.0, 0.8333, 0.3781], ["N", 1.0, 0.3333, 0.3781], ["H", 0.3333, 1.0, 0.3555], ["H", 0.1667, 0.1667, 0.3555], ["H", 0.3333, 0.5, 0.3555], ["H", 0.5, 0.8333, 0.3555], ["H", 0.6667, 0.6667, 0.3555], ["H", 0.6667, 0.1667, 0.3555], ["H", 0.8333, 0.5, 0.3555], ["H", 0.0, 0.8333, 0.3555], ["H", 1.0, 0.3333, 0.3555], ["Ga", 0.9989, 0.4986, 0.999], ["Ga", 0.1671, 0.8314, 0.0033], ["Ga", 0.9982, 0.0042, 0.9991], ["Ga", 0.1669, 0.3368, 0.0006], ["Ga", 0.3296, 0.6647, 0.9978], ["Ga", 0.3301, 0.1715, 0.0011], ["Ga", 0.501, 0.5017, 0.0017], ["Ga", 0.6651, 0.8311, 0.9996], ["Ga", 0.4946, 0.9958, 1.0], ["Ga", 0.6636, 0.3317, 0.9998], ["Ga", 0.8327, 0.6671, 0.9992], ["Ga", 0.8311, 0.1644, 0.9986], ["N", 0.1637, 0.6617, 0.015], ["N", 0.3333, 0.0045, 0.0147], ["N", 0.1643, 0.1691, 0.0148], ["N", 0.3341, 0.5029, 0.0145], ["N", 0.4973, 0.8312, 0.0136], ["N", 0.5007, 0.3346, 0.015], ["N", 0.6688, 0.6676, 0.0145], ["N", 0.8297, 0.9987, 0.0141], ["N", 0.6636, 0.1645, 0.0132], ["N", 0.8309, 0.4995, 0.0133], ["N", 0.9976, 0.8337, 0.0139], ["N", 0.9969, 0.3314, 0.0138], ["Ga", 0.1665, 0.665, 0.0577], ["Ga", 0.3341, 0.0012, 0.0579], ["Ga", 0.1661, 0.1669, 0.0577], ["Ga", 0.3333, 0.5009, 0.0575], ["Ga", 0.4995, 0.8325, 0.057], ["Ga", 0.5006, 0.3336, 0.058], ["Ga", 0.6675, 0.6672, 0.0577], ["Ga", 0.8329, 0.0, 0.0572], ["Ga", 0.6667, 0.1664, 0.057], ["Ga", 0.8334, 0.5003, 0.0571], ["Ga", 0.999, 0.8335, 0.0574], ["Ga", 0.9994, 0.3329, 0.0572], ["N", 0.0, 0.5, 0.0719], ["N", 0.1667, 0.8333, 0.0719], ["N", 0.0, 0.0, 0.0719], ["N", 0.1667, 0.3333, 0.0719], ["N", 0.3333, 0.6667, 0.0719], ["N", 0.3333, 0.1667, 0.0719], ["N", 0.5, 0.5, 0.0719], ["N", 0.6667, 0.8333, 0.0719], ["N", 0.5, 0.0, 0.0719], ["N", 0.6667, 0.3333, 0.0719], ["N", 0.8333, 0.6667, 0.0719], ["N", 0.8333, 0.1667, 0.0719], ["Ga", 0.0, 0.5, 0.1153], ["Ga", 0.1667, 0.8333, 0.1153], ["Ga", 0.0, 0.0, 0.1153], ["Ga", 0.1667, 0.3333, 0.1153], ["Ga", 0.3333, 0.6667, 0.1153], ["Ga", 0.3333, 0.1667, 0.1153], ["Ga", 0.5, 0.5, 0.1153], ["Ga", 0.6667, 0.8333, 0.1153], ["Ga", 0.5, 0.0, 0.1153], ["Ga", 0.6667, 0.3333, 0.1153], ["Ga", 0.8333, 0.6667, 0.1153], ["Ga", 0.8333, 0.1667, 0.1153], ["N", 0.1667, 0.6667, 0.1295], ["N", 0.3333, 1.0, 0.1295], ["N", 0.1667, 0.1667, 0.1295], ["N", 0.3333, 0.5, 0.1295], ["N", 0.5, 0.8333, 0.1295], ["N", 0.5, 0.3333, 0.1295], ["N", 0.6667, 0.6667, 0.1295], ["N", 0.8333, 1.0, 0.1295], ["N", 0.6667, 0.1667, 0.1295], ["N", 0.8333, 0.5, 0.1295], ["N", 0.0, 0.8333, 0.1295], ["N", 1.0, 0.3333, 0.1295], ["Ga", 0.1667, 0.6667, 0.173], ["Ga", 0.3333, 1.0, 0.173], ["Ga", 0.1667, 0.1667, 0.173], ["Ga", 0.3333, 0.5, 0.173], ["Ga", 0.5, 0.8333, 0.173], ["Ga", 0.5, 0.3333, 0.173], ["Ga", 0.6667, 0.6667, 0.173], ["Ga", 0.8333, 1.0, 0.173], ["Ga", 0.6667, 0.1667, 0.173], ["Ga", 0.8333, 0.5, 0.173], ["Ga", 0.0, 0.8333, 0.173], ["Ga", 1.0, 0.3333, 0.173], ["N", 0.0, 0.5, 0.1872], ["N", 0.1667, 0.8333, 0.1872], ["N", 0.0, 0.0, 0.1872], ["N", 0.1667, 0.3333, 0.1872], ["N", 0.3333, 0.6667, 0.1872], ["N", 0.3333, 0.1667, 0.1872], ["N", 0.5, 0.5, 0.1872], ["N", 0.6667, 0.8333, 0.1872], ["N", 0.5, 0.0, 0.1872], ["N", 0.6667, 0.3333, 0.1872], ["N", 0.8333, 0.6667, 0.1872], ["N", 0.8333, 0.1667, 0.1872], ["Ga", 0.0, 0.5, 0.2307], ["Ga", 0.1667, 0.8333, 0.2307], ["Ga", 0.0, 0.0, 0.2307], ["Ga", 0.1667, 0.3333, 0.2307], ["Ga", 0.3333, 0.6667, 0.2307], ["Ga", 0.3333, 0.1667, 0.2307], ["Ga", 0.5, 0.5, 0.2307], ["Ga", 0.6667, 0.8333, 0.2307], ["Ga", 0.5, 0.0, 0.2307], ["Ga", 0.6667, 0.3333, 0.2307], ["Ga", 0.8333, 0.6667, 0.2307], ["Ga", 0.8333, 0.1667, 0.2307], ["N", 0.1667, 0.6667, 0.2449], ["N", 0.3333, 1.0, 0.2449], ["N", 0.1667, 0.1667, 0.2449], ["N", 0.3333, 0.5, 0.2449], ["N", 0.5, 0.8333, 0.2449], ["N", 0.5, 0.3333, 0.2449], ["N", 0.6667, 0.6667, 0.2449], ["N", 0.8333, 1.0, 0.2449], ["N", 0.6667, 0.1667, 0.2449], ["N", 0.8333, 0.5, 0.2449], ["N", 0.0, 0.8333, 0.2449], ["N", 1.0, 0.3333, 0.2449], ["H", 0.3333, 1.0, 0.2675], ["H", 0.1667, 0.1667, 0.2675], ["H", 0.3333, 0.5, 0.2675], ["H", 0.5, 0.8333, 0.2675], ["H", 0.6667, 0.6667, 0.2675], ["H", 0.6667, 0.1667, 0.2675], ["H", 0.8333, 0.5, 0.2675], ["H", 0.0, 0.8333, 0.2675], ["H", 1.0, 0.3333, 0.2675], ["Hf", 0.5415, 0.443, 0.872], ["O", 0.8285, 0.6753, 0.665], ["O", 0.3954, 0.3694, 0.7789], ["O", 0.0002, 0.9909, 0.6619], ["O", 0.7107, 0.5402, 0.9062], ["Hf", 0.9987, 0.3048, 0.6863], ["O", 0.8772, 0.3804, 0.904], ["O", 0.6555, 0.3259, 0.9574], ["O", 0.849, 0.1095, 0.8937], ["Y", 0.315, 0.3069, 0.696], ["O", 0.3684, 0.2951, 0.849], ["O", 0.0538, 0.0849, 0.8459], ["O", 0.1643, 0.328, 0.6634], ["O", 0.2081, 0.4311, 0.8079], ["Y", 0.7428, 0.0748, 0.8046], ["O", 0.0059, 0.0101, 0.9592], ["O", 0.9712, 0.8869, 0.728], ["O", 0.4558, 0.832, 0.9044], ["O", 0.5362, 0.3771, 0.7217], ["O", 0.839, 0.526, 0.7221], ["O", 0.8241, 0.9998, 0.7114], ["O", 0.9672, 0.7947, 0.7851], ["O", 0.3423, 0.4975, 0.7189], ["Hf", 0.6805, 0.4934, 0.6899], ["O", 0.8324, 0.2749, 0.8271], ["O", 0.8265, 0.1521, 0.9577], ["O", 0.7132, 0.8221, 0.8996], ["O", 0.89, 0.7525, 0.8477], ["Y", 0.532, 0.788, 0.8645], ["Hf", 0.6824, 0.037, 0.6898], ["Y", 0.1689, 0.9419, 0.7615], ["Y", 0.0358, 0.8626, 0.938], ["O", 0.0942, 0.2339, 0.7189], ["Hf", 0.8293, 0.8092, 0.811], ["O", 0.7848, 0.2269, 0.7118], ["Y", 0.9968, 0.2885, 0.9288], ["O", 0.9717, 0.4761, 0.9585], ["O", 0.6763, 0.3578, 0.6629], ["Hf", 0.8181, 0.4706, 0.9339], ["O", 0.5422, 0.599, 0.847], ["Hf", 0.0687, 0.7711, 0.8653], ["O", 0.5222, 0.0254, 0.6645], ["Hf", 0.4787, 0.2653, 0.7607], ["O", 0.3498, 0.2125, 0.9605], ["O", 0.2354, 0.8287, 0.7252], ["Hf", 0.4695, 0.1493, 0.9346], ["O", 0.051, 0.4543, 0.721], ["Hf", 0.8613, 0.3713, 0.7454], ["O", 0.3335, 0.6298, 0.7714], ["Hf", 0.3358, 0.3626, 0.9345], ["Y", 0.2102, 0.2276, 0.8138], ["O", 0.0278, 0.9185, 0.8917], ["O", 0.5381, 0.9863, 0.7844], ["O", 0.3193, 0.6719, 0.6667], ["O", 0.8182, 0.9447, 0.7804], ["Hf", 0.1824, 0.611, 0.8068], ["Y", 0.337, 0.0022, 0.6887], ["Y", 0.7293, 0.2271, 0.8711], ["Y", 0.8307, 0.458, 0.8164], ["O", 0.2918, 0.998, 0.9165], ["O", 0.2417, 0.9342, 0.8498], ["Hf", 0.6435, 0.6554, 0.9309], ["Y", 0.1317, 0.653, 0.6905], ["O", 0.3139, 0.6742, 0.9577], ["O", 0.0474, 0.6126, 0.8376], ["O", 0.7516, 0.9129, 0.8389], ["O", 0.4657, 0.5345, 0.906], ["O", 0.5076, 0.5109, 0.9607], ["O", 0.1084, 0.7185, 0.9052], ["Y", 0.4034, 0.8313, 0.7529], ["O", 0.6926, 0.3445, 0.7721], ["O", 0.1188, 0.114, 0.7722], ["O", 0.1686, 0.8318, 0.6639], ["O", 0.8435, 0.1597, 0.6605], ["O", 0.3653, 0.1008, 0.793], ["O", 0.8305, 0.6625, 0.9556], ["O", 0.6748, 0.3904, 0.8524], ["Y", 0.2393, 0.1209, 0.8813], ["O", 0.5701, 0.0217, 0.8438], ["Y", 0.8143, 0.6781, 0.7491], ["O", 0.9059, 0.2181, 0.7646], ["Hf", 0.9492, 0.0708, 0.7478], ["O", 0.3695, 0.7361, 0.8296], ["O", 0.5307, 0.8772, 0.714], ["Y", 0.4914, 0.6712, 0.6926], ["O", 0.0032, 0.5015, 0.7793], ["O", 0.5062, 0.4966, 0.6669], ["O", 0.3381, 0.12, 0.7311], ["O", 0.6812, 0.8552, 0.6651], ["Hf", 0.8894, 0.9715, 0.874], ["Hf", 0.8602, 0.8587, 0.688], ["O", 0.441, 0.2821, 0.9054], ["Y", 0.4562, 0.5661, 0.8025], ["O", 0.6593, 0.8129, 0.9586], ["Hf", 0.3961, 0.9593, 0.8187], ["O", 0.003, 0.4678, 0.6631], ["O", 0.1724, 0.253, 0.9067], ["O", 0.2445, 0.8118, 0.7894], ["O", 0.4776, 0.9866, 0.958], ["O", 0.6813, 0.6449, 0.7898], ["O", 0.6916, 0.6814, 0.7121], ["Hf", 0.2956, 0.8028, 0.9311], ["O", 0.6032, 0.1328, 0.909], ["Y", 0.6638, 0.9812, 0.9296], ["Y", 0.1853, 0.4145, 0.7528], ["O", 0.1818, 0.3593, 0.9597], ["O", 0.1766, 0.8284, 0.9633], ["O", 0.33, 0.1655, 0.6642]]}, "structure_after_r2scan": {"lattice_angstrom": [[9.567, 5.524, 0.0], [-9.567, 5.524, 0.0], [0.0, 0.0, 45.037]], "sites_fractional": [["Ga", 0.9965, 0.4903, 0.6225], ["Ga", 0.1643, 0.8294, 0.6236], ["Ga", 0.0008, 0.9971, 0.6231], ["Ga", 0.1658, 0.3296, 0.6223], ["Ga", 0.3292, 0.6643, 0.6243], ["Ga", 0.3318, 0.163, 0.6245], ["Ga", 0.4983, 0.4945, 0.6241], ["Ga", 0.6677, 0.8328, 0.6231], ["Ga", 0.5014, 0.0002, 0.6231], ["Ga", 0.6659, 0.3298, 0.6225], ["Ga", 0.8338, 0.664, 0.6233], ["Ga", 0.8333, 0.1615, 0.6198], ["N", 0.1629, 0.6615, 0.6092], ["N", 0.3328, 0.997, 0.6096], ["N", 0.1671, 0.1636, 0.6089], ["N", 0.3335, 0.4988, 0.6098], ["N", 0.4988, 0.831, 0.6098], ["N", 0.4974, 0.3293, 0.609], ["N", 0.6647, 0.6634, 0.6097], ["N", 0.8333, 0.9946, 0.6078], ["N", 0.6669, 0.1646, 0.6081], ["N", 0.8338, 0.4979, 0.6089], ["N", 0.9995, 0.8294, 0.6087], ["N", 0.0002, 0.3284, 0.6074], ["Ga", 0.1663, 0.6662, 0.5658], ["Ga", 0.3332, 0.9999, 0.5659], ["Ga", 0.1669, 0.1661, 0.5656], ["Ga", 0.3337, 0.5002, 0.566], ["Ga", 0.4998, 0.833, 0.5659], ["Ga", 0.4991, 0.3327, 0.5657], ["Ga", 0.6663, 0.6661, 0.5659], ["Ga", 0.8335, 0.9987, 0.5649], ["Ga", 0.6662, 0.1665, 0.565], ["Ga", 0.8337, 0.5002, 0.5655], ["Ga", 0.0, 0.8327, 0.5656], ["Ga", 0.0006, 0.3332, 0.5647], ["N", 0.0, 0.5, 0.5511], ["N", 0.1667, 0.8333, 0.5511], ["N", 0.0, 0.0, 0.5511], ["N", 0.1667, 0.3333, 0.5511], ["N", 0.3333, 0.6667, 0.5511], ["N", 0.3333, 0.1667, 0.5511], ["N", 0.5, 0.5, 0.5511], ["N", 0.6667, 0.8333, 0.5511], ["N", 0.5, 0.0, 0.5511], ["N", 0.6667, 0.3333, 0.5511], ["N", 0.8333, 0.6667, 0.5511], ["N", 0.8333, 0.1667, 0.5511], ["Ga", 0.0, 0.5, 0.5077], ["Ga", 0.1667, 0.8333, 0.5077], ["Ga", 0.0, 0.0, 0.5077], ["Ga", 0.1667, 0.3333, 0.5077], ["Ga", 0.3333, 0.6667, 0.5077], ["Ga", 0.3333, 0.1667, 0.5077], ["Ga", 0.5, 0.5, 0.5077], ["Ga", 0.6667, 0.8333, 0.5077], ["Ga", 0.5, 0.0, 0.5077], ["Ga", 0.6667, 0.3333, 0.5077], ["Ga", 0.8333, 0.6667, 0.5077], ["Ga", 0.8333, 0.1667, 0.5077], ["N", 0.1667, 0.6667, 0.4934], ["N", 0.3333, 1.0, 0.4934], ["N", 0.1667, 0.1667, 0.4934], ["N", 0.3333, 0.5, 0.4934], ["N", 0.5, 0.8333, 0.4934], ["N", 0.5, 0.3333, 0.4934], ["N", 0.6667, 0.6667, 0.4934], ["N", 0.8333, 1.0, 0.4934], ["N", 0.6667, 0.1667, 0.4934], ["N", 0.8333, 0.5, 0.4934], ["N", 0.0, 0.8333, 0.4934], ["N", 1.0, 0.3333, 0.4934], ["Ga", 0.1667, 0.6667, 0.45], ["Ga", 0.3333, 1.0, 0.45], ["Ga", 0.1667, 0.1667, 0.45], ["Ga", 0.3333, 0.5, 0.45], ["Ga", 0.5, 0.8333, 0.45], ["Ga", 0.5, 0.3333, 0.45], ["Ga", 0.6667, 0.6667, 0.45], ["Ga", 0.8333, 1.0, 0.45], ["Ga", 0.6667, 0.1667, 0.45], ["Ga", 0.8333, 0.5, 0.45], ["Ga", 0.0, 0.8333, 0.45], ["Ga", 1.0, 0.3333, 0.45], ["N", 0.0, 0.5, 0.4358], ["N", 0.1667, 0.8333, 0.4358], ["N", 0.0, 0.0, 0.4358], ["N", 0.1667, 0.3333, 0.4358], ["N", 0.3333, 0.6667, 0.4358], ["N", 0.3333, 0.1667, 0.4358], ["N", 0.5, 0.5, 0.4358], ["N", 0.6667, 0.8333, 0.4358], ["N", 0.5, 0.0, 0.4358], ["N", 0.6667, 0.3333, 0.4358], ["N", 0.8333, 0.6667, 0.4358], ["N", 0.8333, 0.1667, 0.4358], ["Ga", 0.0, 0.5, 0.3923], ["Ga", 0.1667, 0.8333, 0.3923], ["Ga", 0.0, 0.0, 0.3923], ["Ga", 0.1667, 0.3333, 0.3923], ["Ga", 0.3333, 0.6667, 0.3923], ["Ga", 0.3333, 0.1667, 0.3923], ["Ga", 0.5, 0.5, 0.3923], ["Ga", 0.6667, 0.8333, 0.3923], ["Ga", 0.5, 0.0, 0.3923], ["Ga", 0.6667, 0.3333, 0.3923], ["Ga", 0.8333, 0.6667, 0.3923], ["Ga", 0.8333, 0.1667, 0.3923], ["N", 0.1667, 0.6667, 0.3781], ["N", 0.3333, 1.0, 0.3781], ["N", 0.1667, 0.1667, 0.3781], ["N", 0.3333, 0.5, 0.3781], ["N", 0.5, 0.8333, 0.3781], ["N", 0.5, 0.3333, 0.3781], ["N", 0.6667, 0.6667, 0.3781], ["N", 0.8333, 1.0, 0.3781], ["N", 0.6667, 0.1667, 0.3781], ["N", 0.8333, 0.5, 0.3781], ["N", 0.0, 0.8333, 0.3781], ["N", 1.0, 0.3333, 0.3781], ["H", 0.3333, 1.0, 0.3555], ["H", 0.1667, 0.1667, 0.3555], ["H", 0.3333, 0.5, 0.3555], ["H", 0.5, 0.8333, 0.3555], ["H", 0.6667, 0.6667, 0.3555], ["H", 0.6667, 0.1667, 0.3555], ["H", 0.8333, 0.5, 0.3555], ["H", 0.0, 0.8333, 0.3555], ["H", 1.0, 0.3333, 0.3555], ["Ga", 0.0015, 0.502, 0.9994], ["Ga", 0.1695, 0.8351, 0.0031], ["Ga", 0.0004, 0.0081, 0.9993], ["Ga", 0.1702, 0.3405, 0.0004], ["Ga", 0.3318, 0.669, 0.9977], ["Ga", 0.3333, 0.1751, 0.0005], ["Ga", 0.5037, 0.5056, 0.0015], ["Ga", 0.667, 0.8348, 0.9998], ["Ga", 0.4971, 0.0001, 0.9997], ["Ga", 0.6665, 0.3357, 0.9995], ["Ga", 0.8353, 0.6709, 0.9994], ["Ga", 0.8334, 0.1676, 0.9986], ["N", 0.1663, 0.6657, 0.0149], ["N", 0.3357, 0.0081, 0.0144], ["N", 0.1679, 0.1729, 0.0145], ["N", 0.337, 0.5069, 0.0142], ["N", 0.4993, 0.8351, 0.0134], ["N", 0.5033, 0.3382, 0.0146], ["N", 0.671, 0.6711, 0.0145], ["N", 0.8318, 0.0021, 0.0142], ["N", 0.6661, 0.1684, 0.013], ["N", 0.8332, 0.5028, 0.0134], ["N", 0.0002, 0.8374, 0.0139], ["N", 0.9998, 0.3344, 0.0137], ["Ga", 0.1668, 0.6655, 0.0577], ["Ga", 0.3345, 0.0018, 0.0578], ["Ga", 0.1667, 0.1674, 0.0576], ["Ga", 0.3336, 0.5014, 0.0574], ["Ga", 0.4995, 0.8331, 0.057], ["Ga", 0.5008, 0.3339, 0.0578], ["Ga", 0.6677, 0.6677, 0.0577], ["Ga", 0.8331, 0.0004, 0.0572], ["Ga", 0.6668, 0.1668, 0.0569], ["Ga", 0.8334, 0.5006, 0.0571], ["Ga", 0.9993, 0.8338, 0.0574], ["Ga", 0.9998, 0.3331, 0.0571], ["N", 0.0, 0.5, 0.0719], ["N", 0.1667, 0.8333, 0.0719], ["N", 0.0, 0.0, 0.0719], ["N", 0.1667, 0.3333, 0.0719], ["N", 0.3333, 0.6667, 0.0719], ["N", 0.3333, 0.1667, 0.0719], ["N", 0.5, 0.5, 0.0719], ["N", 0.6667, 0.8333, 0.0719], ["N", 0.5, 0.0, 0.0719], ["N", 0.6667, 0.3333, 0.0719], ["N", 0.8333, 0.6667, 0.0719], ["N", 0.8333, 0.1667, 0.0719], ["Ga", 0.0, 0.5, 0.1153], ["Ga", 0.1667, 0.8333, 0.1153], ["Ga", 0.0, 0.0, 0.1153], ["Ga", 0.1667, 0.3333, 0.1153], ["Ga", 0.3333, 0.6667, 0.1153], ["Ga", 0.3333, 0.1667, 0.1153], ["Ga", 0.5, 0.5, 0.1153], ["Ga", 0.6667, 0.8333, 0.1153], ["Ga", 0.5, 0.0, 0.1153], ["Ga", 0.6667, 0.3333, 0.1153], ["Ga", 0.8333, 0.6667, 0.1153], ["Ga", 0.8333, 0.1667, 0.1153], ["N", 0.1667, 0.6667, 0.1295], ["N", 0.3333, 1.0, 0.1295], ["N", 0.1667, 0.1667, 0.1295], ["N", 0.3333, 0.5, 0.1295], ["N", 0.5, 0.8333, 0.1295], ["N", 0.5, 0.3333, 0.1295], ["N", 0.6667, 0.6667, 0.1295], ["N", 0.8333, 1.0, 0.1295], ["N", 0.6667, 0.1667, 0.1295], ["N", 0.8333, 0.5, 0.1295], ["N", 0.0, 0.8333, 0.1295], ["N", 1.0, 0.3333, 0.1295], ["Ga", 0.1667, 0.6667, 0.173], ["Ga", 0.3333, 1.0, 0.173], ["Ga", 0.1667, 0.1667, 0.173], ["Ga", 0.3333, 0.5, 0.173], ["Ga", 0.5, 0.8333, 0.173], ["Ga", 0.5, 0.3333, 0.173], ["Ga", 0.6667, 0.6667, 0.173], ["Ga", 0.8333, 1.0, 0.173], ["Ga", 0.6667, 0.1667, 0.173], ["Ga", 0.8333, 0.5, 0.173], ["Ga", 0.0, 0.8333, 0.173], ["Ga", 1.0, 0.3333, 0.173], ["N", 0.0, 0.5, 0.1872], ["N", 0.1667, 0.8333, 0.1872], ["N", 0.0, 0.0, 0.1872], ["N", 0.1667, 0.3333, 0.1872], ["N", 0.3333, 0.6667, 0.1872], ["N", 0.3333, 0.1667, 0.1872], ["N", 0.5, 0.5, 0.1872], ["N", 0.6667, 0.8333, 0.1872], ["N", 0.5, 0.0, 0.1872], ["N", 0.6667, 0.3333, 0.1872], ["N", 0.8333, 0.6667, 0.1872], ["N", 0.8333, 0.1667, 0.1872], ["Ga", 0.0, 0.5, 0.2307], ["Ga", 0.1667, 0.8333, 0.2307], ["Ga", 0.0, 0.0, 0.2307], ["Ga", 0.1667, 0.3333, 0.2307], ["Ga", 0.3333, 0.6667, 0.2307], ["Ga", 0.3333, 0.1667, 0.2307], ["Ga", 0.5, 0.5, 0.2307], ["Ga", 0.6667, 0.8333, 0.2307], ["Ga", 0.5, 0.0, 0.2307], ["Ga", 0.6667, 0.3333, 0.2307], ["Ga", 0.8333, 0.6667, 0.2307], ["Ga", 0.8333, 0.1667, 0.2307], ["N", 0.1667, 0.6667, 0.2449], ["N", 0.3333, 1.0, 0.2449], ["N", 0.1667, 0.1667, 0.2449], ["N", 0.3333, 0.5, 0.2449], ["N", 0.5, 0.8333, 0.2449], ["N", 0.5, 0.3333, 0.2449], ["N", 0.6667, 0.6667, 0.2449], ["N", 0.8333, 1.0, 0.2449], ["N", 0.6667, 0.1667, 0.2449], ["N", 0.8333, 0.5, 0.2449], ["N", 0.0, 0.8333, 0.2449], ["N", 1.0, 0.3333, 0.2449], ["H", 0.3333, 1.0, 0.2675], ["H", 0.1667, 0.1667, 0.2675], ["H", 0.3333, 0.5, 0.2675], ["H", 0.5, 0.8333, 0.2675], ["H", 0.6667, 0.6667, 0.2675], ["H", 0.6667, 0.1667, 0.2675], ["H", 0.8333, 0.5, 0.2675], ["H", 0.0, 0.8333, 0.2675], ["H", 1.0, 0.3333, 0.2675], ["Hf", 0.5602, 0.4606, 0.8719], ["O", 0.8186, 0.6614, 0.6648], ["O", 0.3597, 0.3504, 0.7736], ["O", 0.9888, 0.9752, 0.663], ["O", 0.7247, 0.5539, 0.9058], ["Hf", 0.9888, 0.2932, 0.6872], ["O", 0.8853, 0.3859, 0.9042], ["O", 0.6629, 0.3345, 0.9568], ["O", 0.855, 0.114, 0.8933], ["Y", 0.3029, 0.3024, 0.6953], ["O", 0.3848, 0.3463, 0.8448], ["O", 0.0688, 0.1036, 0.8486], ["O", 0.1539, 0.3171, 0.6635], ["O", 0.184, 0.4069, 0.8067], ["Y", 0.7333, 0.0684, 0.8043], ["O", 0.009, 0.0179, 0.9594], ["O", 0.9507, 0.8542, 0.7297], ["O", 0.4598, 0.8394, 0.9046], ["O", 0.5187, 0.3624, 0.7207], ["O", 0.8207, 0.5054, 0.721], ["O", 0.8112, 0.9795, 0.7128], ["O", 0.9138, 0.7336, 0.7881], ["O", 0.3265, 0.4937, 0.7171], ["Hf", 0.6695, 0.4785, 0.6889], ["O", 0.822, 0.2705, 0.8254], ["O", 0.8303, 0.1578, 0.9576], ["O", 0.7193, 0.8306, 0.9], ["O", 0.8982, 0.7844, 0.8486], ["Y", 0.5338, 0.7951, 0.8646], ["Hf", 0.6755, 0.0238, 0.69], ["Y", 0.124, 0.8911, 0.7612], ["Y", 0.0396, 0.8712, 0.938], ["O", 0.0837, 0.2188, 0.7204], ["Hf", 0.7787, 0.7732, 0.8133], ["O", 0.7788, 0.2124, 0.7126], ["Y", 0.0031, 0.2901, 0.9287], ["O", 0.9779, 0.4837, 0.9589], ["O", 0.6673, 0.343, 0.6625], ["Hf", 0.8284, 0.4793, 0.9338], ["O", 0.5988, 0.6328, 0.8451], ["Hf", 0.0677, 0.7783, 0.8649], ["O", 0.5173, 0.0166, 0.6646], ["Hf", 0.4657, 0.2579, 0.7606], ["O", 0.3579, 0.2207, 0.9598], ["O", 0.2181, 0.8045, 0.7267], ["Hf", 0.4784, 0.1581, 0.9335], ["O", 0.0394, 0.4416, 0.7213], ["Hf", 0.8544, 0.3627, 0.7454], ["O", 0.3202, 0.6222, 0.7732], ["Hf", 0.3455, 0.3718, 0.9343], ["Y", 0.2059, 0.2093, 0.8118], ["O", 0.0381, 0.9315, 0.8923], ["O", 0.5284, 0.9953, 0.7836], ["O", 0.3175, 0.6633, 0.6654], ["O", 0.7973, 0.92, 0.7813], ["Hf", 0.1779, 0.5971, 0.8082], ["Y", 0.3344, 0.9916, 0.6908], ["Y", 0.7443, 0.2347, 0.8711], ["Y", 0.8308, 0.4616, 0.8147], ["O", 0.2991, 0.0083, 0.916], ["O", 0.2403, 0.9414, 0.8499], ["Hf", 0.6527, 0.6658, 0.931], ["Y", 0.1348, 0.6409, 0.6904], ["O", 0.3186, 0.6838, 0.9576], ["O", 0.0433, 0.617, 0.8375], ["O", 0.7515, 0.9217, 0.8389], ["O", 0.4778, 0.5462, 0.9048], ["O", 0.5146, 0.5185, 0.9604], ["O", 0.1106, 0.7271, 0.9048], ["Y", 0.3947, 0.8248, 0.7544], ["O", 0.6878, 0.3572, 0.7714], ["O", 0.0942, 0.0686, 0.774], ["O", 0.1701, 0.8232, 0.6647], ["O", 0.8369, 0.1489, 0.6608], ["O", 0.3754, 0.1332, 0.8001], ["O", 0.8355, 0.6702, 0.956], ["O", 0.6857, 0.3988, 0.853], ["Y", 0.2438, 0.1324, 0.8813], ["O", 0.5577, 0.0101, 0.8434], ["Y", 0.768, 0.6354, 0.7508], ["O", 0.8911, 0.1989, 0.7653], ["Hf", 0.9332, 0.0517, 0.7494], ["O", 0.3591, 0.6774, 0.833], ["O", 0.5158, 0.8694, 0.714], ["Y", 0.4848, 0.6642, 0.6924], ["O", 0.9984, 0.491, 0.7792], ["O", 0.4957, 0.4861, 0.6663], ["O", 0.337, 0.0882, 0.7365], ["O", 0.6745, 0.8465, 0.6653], ["Hf", 0.8954, 0.9731, 0.8725], ["Hf", 0.8505, 0.8401, 0.6894], ["O", 0.4504, 0.2923, 0.9034], ["Y", 0.4281, 0.532, 0.8102], ["O", 0.6633, 0.8197, 0.9588], ["Hf", 0.394, 0.9799, 0.818], ["O", 0.9978, 0.4575, 0.6633], ["O", 0.1821, 0.2625, 0.9067], ["O", 0.2449, 0.813, 0.793], ["O", 0.4832, 0.9966, 0.9576], ["O", 0.6318, 0.6195, 0.7875], ["O", 0.6759, 0.6646, 0.711], ["Hf", 0.2994, 0.8115, 0.9308], ["O", 0.6095, 0.1389, 0.9077], ["Y", 0.6707, 0.9876, 0.9289], ["Y", 0.1827, 0.4089, 0.7537], ["O", 0.19, 0.3651, 0.9596], ["O", 0.1801, 0.8365, 0.9631], ["O", 0.3243, 0.154, 0.6658]]}, "definitions": "The barrier for holes is the channel's valence edge less the insulator's, and that for electrons is the insulator's conduction edge less the channel's. By our own rule, the glass's valence edge passes over one filled level for every 20 anions, which in oxides usually puts it 0.2 to 0.7 eV under the highest, and with nitrogen can put it further. Its conduction edge passes over up to as many empty levels that are spread over fewer than ten atoms.", "run_times": ["r²SCAN and HSE06 on the channel's crystal (4 atoms): 11 s on 16 vCPUs (Intel Xeon).", "melt, quench and vibrations of the glass with PET-MAD, 6 runs (99 atoms): 831 to 927 s each on 4 vCPUs (Intel Xeon).", "r²SCAN relaxation of the glass in the DFT code, 6 runs (99 atoms): 112 to 301 s each on 16 vCPUs (AMD EPYC, Intel Xeon).", "levels of the glass in the DFT code, once with HSE06 and twice with dielectric-dependent PBE0, 6 runs (99 atoms): 342 to 863 s each on 16 vCPUs (AMD EPYC, Intel Xeon).", "melt and quench of the insulator on the channel with PET-MAD, 10 runs (276 atoms): 702 to 2,111 s each on 16 vCPUs (AMD EPYC, Intel Xeon).", "r²SCAN relaxation of the stack in the DFT code, 10 runs (366 atoms): 474 to 1,576 s each on 16 vCPUs (AMD EPYC, Intel Xeon)."]}